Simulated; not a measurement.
{"material": "amorphous Al₄₅Sr₂₇Si₂₃Ba₅ oxynitride with 32% N", "nominal_atomic_percent": {"Al": 19.96, "Ba": 2.22, "N": 17.8, "O": 37.84, "Si": 10.2, "Sr": 11.98}, "how_its_cells_were_made": "The learned potential PET-MAD-S 1.6 cooled 6 melts of about 100 atoms (starting temperature 3800 to 4400 K) at 83 to 96 K/ps, with its pressure corrected to DFT's, to 45% of their starting temperature, and then to 300 K in a few ps. VASP, in r²SCAN+rVV10 without spin, then relaxed each glass's atoms and volume at 0 K. Springs kept the hot anions from pairing. So fast a quench leaves more disorder than a real glass has, and the composition may really crystallise or unmix.", "cells": 6, "density": {"method": "The volume that VASP's r²SCAN+rVV10 gave after the learned potential's quench.", "known_error": "It was 4% from the measured density (root mean square) in 45 oxide glasses and dense films.", "g_per_cm3": 3.61}, "thermal_conductivity": {"method": "Calculated by the harmonic theory of Allen and Feldman, in r²SCAN+rVV10 without spin, by our plane-wave PAW DFT code. That relaxed each cell's atoms again at its volume, to 0.003 eV/Å, and found its force constants by perturbation theory, at 500 eV and Γ. They were interpolated to 4×4×4 wavevectors, with the long-ranged forces of the Born charges. A mode's diffusivity sums its couplings to the others by the heat flux, and we gave that sum's delta function a Gaussian's standard deviation of 1.3 to 1.4 meV, which is four spacings of the lower half of the modes. The modes have Bose–Einstein statistics, and the structure is frozen at every temperature. Anharmonicity, the long free paths of sound waves, any electrons' heat and a film's interfaces are left out.", "known_error": "It usually reads low, and it failed its check on films. For about 55 bulk oxide glasses at room temperature, it gave a median 0.8 of the measured value, and 0.65 to 1.1 for eight in ten. About a quarter of those were measured as diffusivities, which we multiplied by our own heat capacities. For 19 oxide and nitride films the median was 0.8 too, but that range was 0.5 to 1.6, and it predicted the changes between one laboratory's films no better than assuming none. In–Zn and In–Ga–Zn oxides read 0.45 to 0.75, and no oxide of Hf or Zr could be checked. Other temperatures are nearly unchecked, and the cold values can be much lower still, as Si₃N₄'s was at 100 K.", "numerical_tests": "In tests on three to fourteen oxide cells each, other k-points, a higher cutoff or HSE06 moved the value at 300 K by under 2%. Twice the atoms moved Al₂O₃'s by 2%, and SiO₂'s by −1 ± 8%. VASP's force constants, with our own sum, agreed within 3% in two cells.", "at_300_k_w_per_m_k": 0.756, "its_standard_error_over_the_cells": 0.01, "by_cell_at_300_k_w_per_m_k": {"1": 0.74, "2": 0.775, "3": 0.787, "4": 0.766, "5": 0.715, "6": 0.756}, "thermal_diffusivity_at_300_k_mm2_per_s": 0.376, "by_temperature_w_per_m_k": {"100 K": 0.369, "150 K": 0.519, "200 K": 0.625, "250 K": 0.701, "300 K": 0.756, "400 K": 0.828, "500 K": 0.87, "600 K": 0.896}}, "minimum_thermal_conductivity": {"method": "Cahill and Pohl's formula, for comparison, with the speeds of sound from Voigt's averages of VASP's r²SCAN+rVV10 elastic constants. For those a learned potential proposed how the ions follow a strain.", "known_error": "For about 75 oxides and nitrides, the value at 300 K was a median 1.0 times the measured one, and 0.7 to 1.6 for eight in ten. Such cells' Young's moduli average about a fifth under the measured ones, so the speeds are probably a tenth low.", "longitudinal_and_transverse_speeds_km_per_s": [5.98, 3.25], "at_300_k_w_per_m_k": 1.0, "at_high_temperature_w_per_m_k": 1.2}, "thermodynamics": {"method": "Our harmonic sums over the same r²SCAN+rVV10 modes of our DFT code, at constant volume.", "known_error": "They weren't checked against measurements. They leave out anharmonicity, expansion, the glass transition and the configurational entropy.", "heat_capacity_j_per_g_k": {"100 K": 0.221, "150 K": 0.332, "200 K": 0.424, "250 K": 0.498, "300 K": 0.557, "400 K": 0.64, "500 K": 0.691, "600 K": 0.724}, "vibrational_entropy_at_300_k_j_per_k_and_mole_of_atoms": 17.5, "zero_point_energy_mev_per_atom": 83.3}, "vibrations": {"method": "Our sums over the same harmonic r²SCAN+rVV10 modes and Allen–Feldman diffusivities of our DFT code, with the cells pooled. A participation ratio is 1 where all atoms share a mode's energy equally.", "known_error": "They weren't checked against measurements. In four cells of various glasses, VASP's wavenumbers agreed within about 5 cm⁻¹ (root mean square). So small a cell describes the lowest band poorly, and overstates a localised mode's participation ratio.", "columns": ["per cent of the modes", "their mean diffusivity in mm²/s", "per cent of the conductivity at 300 K", "their mean participation ratio at Γ", "per cent of the infrared intensity at Γ, by the Born charges of every cell"], "by_wavenumber_per_cm": {"0 to 100": [8.8, 0.537, 18.2, 0.13, 1.3], "100 to 200": [15.1, 0.453, 25.5, 0.31, 4.4], "200 to 300": [13.7, 0.426, 20.2, 0.45, 4.5], "300 to 400": [13.4, 0.388, 16.2, 0.41, 6.2], "400 to 500": [10.4, 0.315, 8.9, 0.39, 8.2], "500 to 600": [8.4, 0.22, 4.2, 0.3, 7.9], "600 to 700": [8.0, 0.195, 2.9, 0.26, 12.9], "700 to 800": [7.5, 0.163, 1.8, 0.18, 19.1], "800 to 900": [6.5, 0.163, 1.2, 0.13, 16.9], "900 to 1000": [5.0, 0.17, 0.8, 0.1, 10.4], "1000 to 1100": [2.7, 0.111, 0.2, 0.05, 6.4], "1100 to 1200": [0.7, 0.065, 0.0, 0.04, 1.9]}}, "dielectric_response": {"method": "Perturbation theory in r²SCAN+rVV10 by our DFT code, on a shifted 2×2×2 mesh, with the ions' part from the harmonic modes at Γ. One soft mode can dominate that part in a cell, so these are medians over every cell.", "known_error": "These weren't themselves checked against measurements. In 356 oxide cells both constants were a median 2% above those of a method in VASP, whose static constant erred by about 25% against measured oxides. That one was 1.6 to 1.8 times too high for five of nine films with much La or Zr, and only 0.4 to 0.6 of the four highest measured constants, those of Nb₂O₅, SrTa₂O₆, LaLuO₃ and a bismuth borate.", "electronic_dielectric_constant": 3.22, "static_dielectric_constant": 10.7, "mean_born_charges_e": {"Al": 2.51, "Ba": 2.64, "N": -2.26, "O": -1.97, "Si": 2.91, "Sr": 2.46}}, "run_times": ["r²SCAN+rVV10 relaxation, perturbation theory with a field and Allen–Feldman sums in our DFT code, 6 runs (97 to 102 atoms): 324 to 539 s each on 16 vCPUs (AMD EPYC)."]}